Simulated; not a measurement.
{"formula": "BeO", "space_group": "P6_3mc", "property": "the elastic constants, and the bulk, shear and Young's moduli", "method": {"name": "small strains, starting from the crystal as relaxed in LAK", "program": "VASP 6.6.1", "run_in": "LAK", "as_run": ["VASP strained the relaxed crystal, in LAK."], "in_general": "The cell is strained slightly along each independent direction, its atoms are relaxed, and the elastic constants are read from the stresses, in the ground state's own method and magnetic order. The moduli are Hill's means for a dense polycrystal at 0 K. They say how a perfect crystal gives at first, and nothing of when it yields or breaks. Our DFT code, VASP or ABINIT gives the forces and stresses, and our own scripts fit the constants to them. Outside our DFT code they also relax the atoms, and they correct VASP's stress for its cutoff."}, "notes": ["VASP strained the relaxed crystal, in LAK."], "values": {"bulk_modulus_in_GPa": 220, "shear_modulus_in_GPa": 171, "Young's_modulus_in_GPa": 407}, "structure": {"cell": {"a": 2.703, "c": 4.39}, "sites": [["Be", "2b", "1/3", "2/3", 0], ["O", "2b", "1/3", "2/3", 0.3779]], "relaxed_in": "LAK", "starting_structure": "a measured one from the Crystallography Open Database"}, "notes_on_the_results": {"notes": ["Elastic constants in GPa (atoms relaxed under strains of about 1%, x along a and y in the plane of a and b): C₁₁ = 464, C₁₂ = 114, C₁₃ = 82.9, C₃₃ = 496, C₄₄ = 151.", "A polycrystal, by Hill's mean: bulk modulus 220 GPa, shear modulus 171 GPa, Young's modulus 407 GPa, Poisson's ratio 0.19."]}, "run_times": {"this_calculation": ["The learned potential PET-OMat, finite-difference Hessian to precondition DFT's relaxation, 4 runs (4 atoms): 13 to 14 s each on 4 vCPUs (AMD EPYC), summing to 54 s.", "VASP, LAK relaxation in a fixed cell for the elastic constants, 4 runs (4 atoms, 847 k-points): from 36 s (2 steps) to 84 s (3 steps) on 4 vCPUs (AMD EPYC), summing to 4.0 min.", "Together these used 20 vCPU-minutes."]}}